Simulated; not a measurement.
{"material": "Fm-3m VH₂(111) on C2/m TiO(001)", "family": "joints between two conductors", "design": {"substrate": "TiO", "film": "VH2", "fit": 1}, "method": "One abrupt interface between two stoichiometric slabs in vacuum, at 0 K, with the film strained to the substrate. Indices are on the axes of each space group's standard setting. Each crystal was relaxed beforehand in r²SCAN+rVV10 in VASP. The learned potential PET-MAD ranked its faces and endings, and with D3 chose the arrangement, and but for magnetic metals and some other magnets set the film's thinning and inner displacements and each slab's far face, which DFT holds as they are. r²SCAN+rVV10 in our DFT code (PAW, 480 eV, dipole correction) relaxed up to 6 Å on each side of the interface, and the same atoms of each slab alone, for up to three pairs of endings. The values are those of the pair with the highest work of separation less the cost of its two cuts, which is the potential's less what the bare slabs gain in DFT.", "check_against_measurements": {"summary": "The works were compared with published values for 30 pairs. The 6 pairs of solid elements, whose values rest on estimated surface energies, were 0.27 J/m² off (root mean square), but the 24 of a metal on a carbide, nitride or boride, mostly measured as liquid drops and then raised by 28% (the median by which the solid metals' calculated surface energies exceed their liquids' measured surface tensions), were 1.3 J/m² too high on average, and their differences hardly beat predicting none (1.15 against 1.26 J/m²). The work functions of 41 faces, nearly all of elements, were 0.31 eV off, and 0.11 eV too low on average. Works between other compounds, and the distance, are unchecked. About a fifth of the library was added after this comparison: most of its magnets, ordered alloys and semimetals, every crystal of over 24 atoms, and those with Pr, Nd or a noble gas.", "properties": {"work of separation": {"bar": "missed, with an error in a change of 1.18 J/m², against a bar of 0.45 and 1.44 for predicting no change", "least_change_taken_as_resolved": "1.45 J/m²"}, "contact potential": {"bar": "missed, with an error in a change of 0.41 eV, against a bar of 0.30 and 0.82 for predicting no change", "least_change_taken_as_resolved": "0.45 eV"}}}, "warnings": ["VH₂ is taken to have no magnetic order, and so has no spin here, whether or not r²SCAN would give it a moment.", "Nothing tests how far the two crystals would react in time, or whether this interface could be grown. Other faces, endings or oxygen contents can give very different values."], "caution": "Some of these results are doubtful; see the notes after them.", "substrate": {"formula": "TiO", "space_group": "C2/m", "lattice_lengths_A": [9.291, 4.128, 5.825], "face": "(001)", "cells_in_the_ending": 1, "outer_planes_before_relaxing": "TiO, TiO at 0.9 Å, Ti at 1.8 Å, TiO at 2.7 Å", "on_the_relaxed_bare_face": "each element's outermost atom lies at a depth of 0.0 Å for O and 0.2 Å for Ti", "bare_work_function_eV": 2.9}, "film": {"formula": "VH2", "space_group": "Fm-3m", "lattice_lengths_A": [4.182, 4.182, 4.182], "face": "(111)", "cells_in_the_ending": 1, "outer_planes_before_relaxing": "H, V at 0.6 Å, H at 1.2 Å, H at 2.4 Å", "on_the_relaxed_bare_face": "each element's outermost atom lies at a depth of 0.0 Å for H and 0.9 Å for V", "note": "The lattice lengths are the unstrained crystal's, and the bare levels the strained film's.", "bare_work_function_eV": 4.56}, "fit": "8 cells of VH₂(111) on 3 of TiO(001), with [1-21] along [1-10], in 57.5 Å² and 186 atoms; the film is strained by −0.7% and −4.3% in the plane and +1.4% along its normal", "values": {"work_of_separation_J_per_m2": 1.96, "shortest_distance_across_A": 1.82, "contact_potential_eV": 1.67}, "standard_errors": {}, "definitions": {"work_of_separation_J_per_m2": "The energy to part the interface into two relaxed slabs, with the film still strained.", "shortest_distance_across_A": "The shortest distance between an atom of the substrate and one of the film.", "contact_potential_eV": "The film's work function less the substrate's, on the bare faces that join."}, "search": ["the learned potential PET-MAD, with D3's dispersion, relaxed 32 placings of 2 pairs of endings, and has a work of separation of 2.27 J/m² for this one", "TiO ends, before relaxing and in one cell of its face, in TiO, TiO at 0.9 Å, Ti at 1.8 Å, TiO at 2.7 Å", "VH₂ ends, before relaxing and in one cell of its face, in H, V at 0.6 Å, H at 1.2 Å, H at 2.4 Å"], "other_endings": ["in the same DFT with TiO ending in O, TiO at 1.0 Å, TiO at 1.9 Å, Ti at 2.8 Å, which ranks 0.90 J/m² behind: contact potential +0.55 eV and work of separation 1.07 J/m², with a bare work function of 4.01 eV for TiO and H–Ti nearest across (its joined cell's furthest atom, of O, moved 0.50 Å)"], "bonding": "shortest distance across 1.82 Å (H–Ti, the film's atom first); contacts within 1.17 times their covalent radii and 0.7 Å of both atoms' shortest: H–Ti 12.2 per nm² at 1.82–2.11 Å, V–O 5.2 per nm² at 2.04–2.25 Å", "structure": {"cell_A": [[2.064, 4.645, 0.0], [-10.321, 4.645, 0.0], [0.0, 0.0, 40.32]], "symbols": "O O Ti Ti O Ti O Ti Ti O O O Ti Ti O Ti O Ti Ti O O O Ti Ti O Ti O Ti Ti O O O Ti Ti O Ti O Ti Ti O O O Ti Ti O Ti O Ti Ti O O O Ti Ti O Ti O Ti Ti O O O Ti Ti O Ti O Ti Ti O O O Ti Ti O Ti O Ti Ti O O O Ti Ti O Ti O Ti Ti O H V H H V H H V H H V H H V H H V H H V H H V H H V H H V H H V H H V H H V H H V H H V H H V H H V H H V H H V H H V H H V H H V H H V H H V H H V H H V H H V H H V H H V H H V H H V H H V H", "substrate_atoms": 90, "positions_from_the_learned_potential_A": [[-6.2, 5.03, 7.26], [-4.13, 6.84, 8.1], [-6.19, 6.69, 8.01], [-6.19, 4.09, 8.82], [-8.26, 3.92, 8.97], [-4.14, 5.8, 9.88], [-6.19, 3.0, 10.76], [-6.19, 7.49, 10.81], [-6.19, 4.86, 11.68], [-4.13, 4.76, 11.71], [-6.19, 6.68, 12.62], [-6.19, 3.96, 13.56], [-8.26, 3.82, 13.6], [-6.19, 5.9, 14.44], [-4.13, 5.67, 14.54], [-6.19, 2.9, 15.4], [-6.19, 4.79, 16.26], [-8.26, 4.55, 16.35], [-6.19, 6.64, 17.19], [-4.13, 6.49, 17.24], [-8.27, 3.77, 18.18], [-6.2, 5.67, 19.09], [-4.13, 5.6, 19.13], [-6.19, 7.58, 19.99], [-6.19, 2.82, 20.0], [-6.21, 4.65, 20.94], [-6.21, 6.49, 21.78], [-4.12, 6.53, 21.9], [-6.26, 8.26, 22.78], [-6.19, 3.76, 22.79], [-0.01, 0.38, 7.26], [-8.26, 6.84, 8.1], [0.0, 2.05, 8.01], [-8.26, 8.74, 8.82], [-0.0, 3.92, 8.97], [-8.26, 5.8, 9.88], [-8.26, 7.65, 10.76], [0.0, 2.85, 10.81], [0.0, 0.22, 11.68], [-8.26, 4.76, 11.71], [0.0, 2.03, 12.62], [-8.26, 8.61, 13.56], [0.0, 3.82, 13.6], [0.0, 1.26, 14.44], [-8.26, 5.67, 14.54], [-8.26, 7.55, 15.4], [0.0, 0.14, 16.26], [0.0, 4.55, 16.35], [0.0, 1.99, 17.19], [-8.26, 6.49, 17.24], [0.0, 3.79, 18.17], [0.0, 1.03, 19.08], [-8.26, 5.58, 19.14], [0.01, 2.96, 19.96], [-8.26, 7.43, 20.06], [-0.01, 0.06, 20.92], [0.01, 1.92, 21.76], [-8.26, 6.39, 22.03], [0.01, 3.77, 22.65], [-8.3, 8.28, 22.67], [-2.07, 5.03, 7.26], [-2.07, 2.2, 8.1], [-4.13, 2.05, 8.01], [-2.07, 4.09, 8.82], [-4.13, 3.92, 8.97], [-2.07, 1.16, 9.88], [-2.06, 3.0, 10.76], [-4.13, 2.85, 10.81], [-2.06, 4.86, 11.68], [-0.0, 4.76, 11.71], [-4.13, 2.03, 12.62], [-2.06, 3.96, 13.56], [-4.13, 3.82, 13.6], [-2.06, 5.9, 14.44], [-2.06, 1.02, 14.54], [-2.06, 2.9, 15.4], [-2.06, 4.79, 16.26], [-4.13, 4.55, 16.35], [-4.13, 1.99, 17.19], [-2.06, 1.85, 17.24], [-4.12, 3.78, 18.17], [-2.06, 5.7, 19.07], [-2.06, 0.96, 19.14], [-4.12, 2.97, 19.99], [-2.05, 2.82, 20.06], [-2.05, 4.72, 20.89], [-4.12, 1.93, 21.79], [-2.07, 1.91, 22.05], [-4.1, 3.72, 22.82], [-1.99, 3.88, 22.7], [-4.5, 3.95, 33.06], [-3.82, 5.49, 32.24], [-2.88, 4.11, 31.65], [-3.81, 5.47, 30.49], [-2.88, 4.1, 29.84], [-4.52, 3.89, 29.2], [-2.88, 4.08, 28.04], [-4.54, 3.88, 27.41], [-3.85, 5.41, 26.84], [-4.58, 3.83, 25.64], [-3.99, 5.42, 25.04], [-3.14, 3.98, 24.48], [-1.92, 2.78, 33.06], [-1.24, 4.33, 32.24], [-0.3, 2.95, 31.65], [-1.23, 4.31, 30.49], [-0.3, 2.94, 29.84], [-1.94, 2.73, 29.2], [-0.29, 2.96, 28.03], [-1.93, 2.73, 27.4], [-1.26, 4.23, 26.71], [-2.0, 2.71, 25.61], [-1.37, 4.18, 24.84], [-0.28, 2.85, 24.26], [-2.18, 5.69, 33.06], [-3.56, 2.58, 32.24], [-2.63, 1.21, 31.65], [-3.56, 2.57, 30.49], [-2.62, 1.2, 29.84], [-2.2, 5.63, 29.2], [-2.6, 1.19, 28.04], [-2.19, 5.6, 27.41], [-3.59, 2.51, 26.84], [-2.29, 5.5, 25.6], [-3.64, 2.36, 25.06], [-0.52, 5.74, 23.89], [0.66, 1.62, 33.06], [1.34, 3.16, 32.24], [-8.04, 6.43, 31.65], [1.35, 3.15, 30.49], [-8.04, 6.42, 29.84], [0.64, 1.57, 29.2], [-8.03, 6.43, 28.04], [0.64, 1.6, 27.39], [1.33, 3.12, 26.68], [0.61, 1.73, 25.57], [-8.87, 7.83, 24.8], [-7.98, 6.34, 24.05], [0.4, 4.53, 33.06], [-0.98, 1.42, 32.24], [-0.05, 0.04, 31.65], [-0.98, 1.41, 30.49], [-0.04, 0.03, 29.84], [0.38, 4.47, 29.2], [-0.04, 0.06, 28.03], [0.39, 4.47, 27.35], [-0.99, 1.37, 26.75], [0.32, 4.43, 25.53], [-1.11, 1.36, 24.93], [0.04, 0.21, 24.34], [-7.08, 5.11, 33.06], [-6.4, 6.65, 32.24], [-5.46, 5.27, 31.65], [-6.39, 6.64, 30.49], [-5.46, 5.26, 29.84], [-7.1, 5.05, 29.2], [-5.45, 5.27, 28.04], [-7.08, 5.05, 27.41], [-6.42, 6.61, 26.83], [-7.0, 5.0, 25.57], [-6.43, 6.56, 25.05], [-4.53, 5.44, 23.4], [-7.34, 8.01, 33.06], [-8.72, 4.91, 32.24], [-7.79, 3.53, 31.65], [-8.72, 4.89, 30.49], [-7.78, 3.52, 29.84], [-7.36, 7.95, 29.2], [-7.78, 3.53, 28.04], [-7.37, 7.98, 27.4], [-8.73, 4.86, 26.81], [-7.3, 8.05, 25.62], [-8.68, 5.03, 25.03], [-5.8, 8.17, 24.53], [-4.76, 6.85, 33.06], [-6.14, 3.75, 32.24], [-5.21, 2.37, 31.65], [-6.14, 3.73, 30.49], [-5.2, 2.36, 29.84], [-4.78, 6.79, 29.2], [-5.18, 2.34, 28.04], [-4.77, 6.8, 27.42], [-6.17, 3.67, 26.74], [-4.79, 6.85, 25.63], [-6.14, 3.64, 24.83], [-3.13, 6.83, 24.21]], "relaxed_positions_A": [[-6.2, 5.03, 7.26], [-4.13, 6.84, 8.1], [-6.19, 6.69, 8.01], [-6.19, 4.09, 8.82], [-8.26, 3.92, 8.97], [-4.14, 5.8, 9.88], [-6.19, 3.0, 10.76], [-6.19, 7.49, 10.81], [-6.19, 4.86, 11.68], [-4.13, 4.76, 11.71], [-6.19, 6.68, 12.62], [-6.19, 3.96, 13.56], [-8.26, 3.82, 13.6], [-6.19, 5.9, 14.44], [-4.13, 5.67, 14.54], [-6.19, 2.9, 15.4], [-6.19, 4.79, 16.26], [-8.26, 4.55, 16.35], [-6.19, 6.64, 17.19], [-4.13, 6.49, 17.24], [-8.25, 3.77, 18.18], [-6.19, 5.7, 19.11], [-4.14, 5.59, 19.18], [-6.2, 7.63, 19.99], [-6.19, 2.75, 20.14], [-6.18, 4.63, 20.94], [-6.2, 6.49, 21.76], [-4.12, 6.38, 22.05], [-6.28, 8.23, 22.84], [-6.19, 3.68, 22.76], [-0.01, 0.38, 7.26], [-8.26, 6.84, 8.1], [0.0, 2.05, 8.01], [-8.26, 8.74, 8.82], [-0.0, 3.92, 8.97], [-8.26, 5.8, 9.88], [-8.26, 7.65, 10.76], [0.0, 2.85, 10.81], [0.0, 0.22, 11.68], [-8.26, 4.76, 11.71], [0.0, 2.03, 12.62], [-8.26, 8.61, 13.56], [0.0, 3.82, 13.6], [0.0, 1.26, 14.44], [-8.26, 5.67, 14.54], [-8.26, 7.55, 15.4], [0.0, 0.14, 16.26], [0.0, 4.55, 16.35], [0.0, 1.99, 17.19], [-8.26, 6.49, 17.24], [-0.0, 3.79, 18.16], [0.0, 1.04, 19.09], [-8.25, 5.57, 19.16], [0.0, 2.97, 19.95], [-8.26, 7.37, 20.11], [-0.02, -0.01, 20.92], [-0.0, 1.86, 21.71], [-8.27, 6.25, 22.03], [0.03, 3.68, 22.63], [-8.31, 8.16, 22.67], [-2.07, 5.03, 7.26], [-2.07, 2.2, 8.1], [-4.13, 2.05, 8.01], [-2.07, 4.09, 8.82], [-4.13, 3.92, 8.97], [-2.07, 1.16, 9.88], [-2.06, 3.0, 10.76], [-4.13, 2.85, 10.81], [-2.06, 4.86, 11.68], [-0.0, 4.76, 11.71], [-4.13, 2.03, 12.62], [-2.06, 3.96, 13.56], [-4.13, 3.82, 13.6], [-2.06, 5.9, 14.44], [-2.06, 1.02, 14.54], [-2.06, 2.9, 15.4], [-2.06, 4.79, 16.26], [-4.13, 4.55, 16.35], [-4.13, 1.99, 17.19], [-2.06, 1.85, 17.24], [-4.13, 3.79, 18.17], [-2.06, 5.73, 19.09], [-2.06, 0.93, 19.18], [-4.12, 3.01, 19.98], [-2.06, 2.77, 20.12], [-2.04, 4.7, 20.89], [-4.12, 1.92, 21.76], [-2.08, 1.84, 22.1], [-4.07, 3.69, 22.82], [-1.96, 3.82, 22.69], [-4.45, 3.85, 33.14], [-3.77, 5.39, 32.32], [-2.83, 4.01, 31.73], [-3.76, 5.38, 30.56], [-2.83, 4.0, 29.92], [-4.47, 3.79, 29.28], [-2.83, 3.98, 28.11], [-4.49, 3.77, 27.49], [-3.8, 5.3, 26.88], [-4.54, 3.73, 25.69], [-3.96, 5.33, 25.09], [-3.1, 3.9, 24.5], [-1.87, 2.69, 33.14], [-1.19, 4.23, 32.32], [-0.25, 2.85, 31.73], [-1.18, 4.21, 30.56], [-0.25, 2.84, 29.92], [-1.89, 2.63, 29.28], [-0.23, 2.87, 28.09], [-1.87, 2.63, 27.46], [-1.2, 4.14, 26.72], [-1.94, 2.64, 25.63], [-1.32, 4.13, 24.83], [-0.21, 2.76, 24.26], [-2.13, 5.59, 33.14], [-3.51, 2.49, 32.32], [-2.58, 1.11, 31.73], [-3.51, 2.47, 30.56], [-2.57, 1.1, 29.92], [-2.15, 5.53, 29.28], [-2.54, 1.1, 28.11], [-2.13, 5.5, 27.49], [-3.53, 2.4, 26.88], [-2.25, 5.42, 25.65], [-3.6, 2.27, 25.11], [-0.55, 5.73, 24.0], [0.71, 1.52, 33.14], [1.39, 3.07, 32.32], [-7.99, 6.33, 31.73], [1.4, 3.05, 30.56], [-7.99, 6.32, 29.92], [0.69, 1.47, 29.28], [-7.97, 6.34, 28.11], [0.72, 1.52, 27.44], [1.39, 3.05, 26.71], [0.68, 1.68, 25.59], [-8.78, 7.79, 24.81], [-7.89, 6.25, 24.06], [0.45, 4.43, 33.14], [-0.93, 1.32, 32.32], [0.0, -0.05, 31.73], [-0.93, 1.31, 30.56], [0.01, -0.06, 29.92], [0.43, 4.37, 29.28], [0.01, -0.02, 28.1], [0.44, 4.39, 27.41], [-0.93, 1.28, 26.78], [0.38, 4.36, 25.54], [-1.01, 1.27, 24.99], [0.16, 0.2, 24.23], [-7.03, 5.01, 33.14], [-6.35, 6.55, 32.32], [-5.41, 5.17, 31.73], [-6.34, 6.54, 30.56], [-5.41, 5.16, 29.92], [-7.05, 4.95, 29.28], [-5.39, 5.17, 28.13], [-7.02, 4.96, 27.46], [-6.37, 6.52, 26.85], [-6.93, 4.89, 25.59], [-6.39, 6.47, 25.08], [-4.75, 5.32, 23.53], [-7.29, 7.91, 33.14], [-8.67, 4.81, 32.32], [-7.74, 3.43, 31.73], [-8.67, 4.79, 30.56], [-7.73, 3.42, 29.92], [-7.31, 7.86, 29.28], [-7.73, 3.44, 28.11], [-7.32, 7.89, 27.46], [-8.67, 4.77, 26.86], [-7.22, 7.98, 25.66], [-8.63, 4.97, 25.08], [-5.74, 8.08, 24.56], [-4.71, 6.75, 33.14], [-6.09, 3.65, 32.32], [-5.16, 2.27, 31.73], [-6.09, 3.63, 30.56], [-5.15, 2.26, 29.92], [-4.73, 6.69, 29.28], [-5.14, 2.23, 28.12], [-4.72, 6.7, 27.49], [-6.12, 3.57, 26.77], [-4.74, 6.77, 25.68], [-6.05, 3.49, 24.78], [-3.05, 6.65, 24.13]], "largest_force_eV_per_A": 0.068}, "notes_on_the_results": {"warnings": ["The crystals have begun to react or mix, and the values include that. These atoms have lost at least half of their shortest bonds to their own crystal, and are bonded to the other: 1 H of VH₂ (from V to Ti)."]}, "run_times": ["structure search with the learned potential PET-MAD and D3 (186 atoms): 316 s on 16 vCPUs (Intel Xeon).", "r²SCAN+rVV10 relaxation of a slab in our DFT code, 5 runs (90 to 186 atoms): 53 to 719 s each on 16 vCPUs (AMD EPYC, Intel Xeon).", "r²SCAN+rVV10 single point of a slab in our DFT code, 5 runs (90 to 186 atoms): 53 to 356 s each on 16 vCPUs (AMD EPYC)."]}